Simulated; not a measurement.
{"formula": "Ba5RhSb2", "space_group": "Pbam", "property": "band gap", "method": {"name": "HSE06, without phonons or spin–orbit coupling, but for the values that name the coupling", "program": "dft", "known_error": "In our tests HSE06 closed several narrow gaps, of up to 0.3 eV, and an optical one of 0.75 eV. A zero can also be false where the real crystal has a lower symmetry."}, "structure": {"cell": {"a": 8.861, "b": 13.639, "c": 5.084}, "sites": [["Ba", "2a", 0, 0, 0], ["Ba", "4g", 0.1373, 0.303, 0], ["Ba", "4h", 0.1864, 0.5739, 0.5], ["Rh", "2c", 0, 0.5, 0], ["Sb", "4h", 0.0738, 0.8301, 0.5]], "relaxed_in": "r²SCAN+rVV10", "starting_structure": "a guess, made by putting other elements into another crystal's structure, and relaxing or resizing it with learned potentials"}, "values": {"band_gap_eV": 0.0, "band_gap_with_spin_orbit_eV": 0.0}, "ground_state": {"method": "r²SCAN+rVV10", "program": "dft", "energy_above_hull_meV_per_atom": 0, "band_gap_eV": 0.0, "band_gap_with_spin_orbit_eV": 0.0, "magnetic_order": "none"}, "notes_on_the_results": {"notes": ["When HSE06 is made self-consistent with spin–orbit coupling, there is still no gap."]}, "run_times": {"this_property": ["HSE06 single point with band energies (16 atoms, 30 k-points, bands at 10 k-points): 65 s on 32 vCPUs (AMD EPYC).", "r²SCAN+SOC single point with band energies (16 atoms, 48 k-points, with a search for the band edges over many further k-points): 76 s on 16 vCPUs (AMD EPYC).", "HSE06+SOC single point with band energies (16 atoms, 30 k-points, bands at 4 k-points): 8.9 min on 8 vCPUs (AMD EPYC).", "r²SCAN single point (16 atoms, 16 k-points): 15 s on 4 vCPUs (AMD EPYC).", "r²SCAN single point (16 atoms, 144 k-points): 15 s on 16 vCPUs (AMD EPYC).", "r²SCAN single point with band energies (16 atoms, 72 k-points, bands at 94 k-points): 27 s on 16 vCPUs (AMD EPYC).", "Together these used 2.3 vCPU-hours."]}}